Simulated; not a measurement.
{"formula": "K5Pb2S5", "space_group": "C2/m", "property": "plasma frequency and Fermi velocity", "method": {"name": "r²SCAN+rVV10", "program": "The DFT code and BoltzTraP2 26.3.1", "known_error": "In our tests on 28 metals, its plasma frequencies missed the measured ones by 13% in the median and were mostly too high, most of all in the magnets Fe and FeSn, at 1.7 and 2.6 times the measured."}, "notes": ["BoltzTraP2 interpolated the bands from 482 irreducible k-points. The sums over the Fermi surface are at 300 K, without spin–orbit coupling. The plasma frequency is Drude's, unscreened. All electrons are taken to have one mean free path λ, which isn't calculated. Correlations that make electrons heavier are left out."], "caution": "Some of these results are doubtful; see the notes after them.", "values": {"plasma_frequency_eV": 0.9, "rms_fermi_velocity_1e5_m_per_s": 2.26, "resistivity_times_mean_free_path_1e-16_ohm_m2": 145, "lowest_plasma_frequency_eV": 0.23, "highest_plasma_frequency_eV": 1.49, "resistivity_times_mean_free_path_along_best_axis_1e-16_ohm_m2": 56.4, "resistivity_times_mean_free_path_along_worst_axis_1e-16_ohm_m2": null}, "structure": {"cell": {"a": 14.289, "b": 4.493, "c": 12.159, "beta": 109.96}, "sites": [["K", "2a", 0, 0, 0], ["K", "4i", 0.1619, 0, 0.5593], ["K", "4i", 0.245, 0, 0.8595], ["Pb", "4i", 0.4503, 0, 0.703], ["S", "2d", 0, 0.5, 0.5], ["S", "4i", 0.1644, 0, 0.289], ["S", "4i", 0.3969, 0, 0.1095]], "relaxed_in": "r²SCAN+rVV10", "starting_structure": "a calculated one from the Alexandria database"}, "ground_state": {"method": "r²SCAN+rVV10", "program": "dft", "energy_above_hull_meV_per_atom": 45, "magnetic_order": "none"}, "notes_on_the_results": {"notes": ["The plasma frequency is 1.49 eV along b, 0.43 at 10° from the normal to the ab plane and 0.23 at 10° from a, with a root mean square of 0.90. On their own k-mesh, these sums have 0.19 states per eV and atom at the Fermi level.", "The resistivity times λ is 56.4 × 10⁻¹⁶ Ω m² along b, 464 at 10° from the normal to the ab plane and 1300 at 10° from a, with a harmonic mean of 145. A product of over 999 isn't given as a value, since it is only rough, and the k-mesh's noise can make it far too low.", "Its free electrons move almost only along one direction. Such a metal often opens a gap by a Peierls distortion, which needs a larger cell or less symmetry than the relaxation allows."]}, "run_times": {"this_property": ["r²SCAN+rVV10 single point with band energies, 5 runs (12 atoms, 144 k-points): from 7 s (bands at 64 k-points) to 47 s (bands at 482 k-points) on 16 vCPUs, summing to 2.2 min.", "BoltzTraP2, band interpolation and Boltzmann transport, 3 runs (12 atoms, 1 band): from 3 s (64 irreducible k-points) to 3 s (482 irreducible k-points) on 4 vCPUs (AMD EPYC), summing to 9 s.", "Together these used 35 vCPU-minutes."]}}